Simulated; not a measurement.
{"formula": "TlBaZnBr5", "space_group": "C2/c", "property": "electric field gradients and quadrupole couplings", "method": {"name": "r²SCAN+rVV10", "program": "dft", "known_error": "In our tests on 74 crystals, 83 quadrupole couplings of various elements lay typically 10% from the measured ones, and within 25% four times in five, though small ones can be far off."}, "notes": ["The gradients are for atoms at rest. Vzz is the tensor's principal value of largest size. A coupling is the size of eQVzz/h, for the isotope's tabulated quadrupole moment Q (Stone, IAEA, INDC(NDS)-0833, 2021). A site's number counts its element's sites in the structure's order.", "Spin–orbit coupling is left out, which can move the gradients at and beside Tl. In our tests it moved some heavy elements' by next to nothing, and Bi's in Bi₂Se₃ by over half.", "We haven't compared a gradient at Tl with measurement, so the known error doesn't cover it.", "The remaining notes are on the crystal's structure and ground state.", "Without spin–orbit coupling, the gap in r²SCAN+rVV10 of a halide of Tl or Pb is typically about 10% too narrow.", "With spin–orbit coupling a gap in r²SCAN+rVV10 is usually too narrow, so it needn't be nearer the real one than the gap without."], "caution": "Some of these results are doubtful; see the notes after them.", "structure": {"cell": {"a": 9.485, "b": 13.018, "c": 10.417, "beta": 110.75}, "sites": [["Tl", "4e", 0, 0.367, 0.25], ["Ba", "4a", 0, 0, 0], ["Zn", "4e", 0, 0.6836, 0.25], ["Br", "4e", 0, 0.1253, 0.25], ["Br", "8f", 0.1458, 0.2089, 0.6553], ["Br", "8f", 0.1536, 0.4214, 0.9407]], "relaxed_in": "r²SCAN+rVV10", "starting_structure": "a calculated one from the Alexandria database"}, "values": {"sites": {"Tl": {"Vzz_1e21_V_per_m2": 14.1, "asymmetry": 0.64}, "Ba": {"Vzz_1e21_V_per_m2": -9.5, "asymmetry": 0.38, "isotope": "137Ba", "quadrupole_coupling_size_MHz": 54.2, "highest_NQR_line_MHz": 27.8}, "Zn": {"Vzz_1e21_V_per_m2": 0.78, "asymmetry": 0.88, "isotope": "67Zn", "quadrupole_coupling_size_MHz": 2.3, "highest_NQR_line_MHz": 0.619}, "Br1": {"Vzz_1e21_V_per_m2": 6.25, "asymmetry": 0.9, "Vzz_axis": "along b (towards a neighbouring Tl)", "isotope": "79Br", "quadrupole_coupling_size_MHz": 46.7, "highest_NQR_line_MHz": 26.3}, "Br2": {"Vzz_1e21_V_per_m2": 23.1, "asymmetry": 0.16, "Vzz_axis": "towards a neighbouring Zn", "isotope": "79Br", "quadrupole_coupling_size_MHz": 172, "highest_NQR_line_MHz": 86.6}, "Br3": {"Vzz_1e21_V_per_m2": 21.3, "asymmetry": 0.11, "Vzz_axis": "towards a neighbouring Zn", "isotope": "79Br", "quadrupole_coupling_size_MHz": 159, "highest_NQR_line_MHz": 79.8}}}, "ground_state": {"method": "r²SCAN+rVV10", "program": "dft", "energy_above_hull_meV_per_atom": 99, "magnetic_order": "none"}, "notes_on_the_results": {"notes": ["By Löwdin's projections, Br1's p orbital along the axis of Vzz holds 1.77 electrons, and the two across it 1.84 each on average; Br2's p orbital along the axis of Vzz holds 1.75 electrons, and the two across it 1.89 each on average; Br3's p orbital along the axis of Vzz holds 1.77 electrons, and the two across it 1.88 each on average. These counts move charge from anions to cations, so they compare only between sites with like neighbours, and to about 0.03 electron. In our tests an imbalance of under 0.2 electron followed the gradient poorly.", "Where the asymmetry is near 1, Vzz's sign and axis say little."]}, "run_times": {"this_property": ["r²SCAN+rVV10 single point with electric field gradients (16 atoms, 84 k-points): 21 s on 16 vCPUs (Intel Xeon).", "r²SCAN+rVV10 single point (16 atoms, 84 k-points): 22 s on 16 vCPUs (Intel Xeon).", "Together these used 11 vCPU-minutes."]}}